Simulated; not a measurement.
{"formula": "Cs2MnVS4", "space_group": "Fddd", "property": "barrier to an ion's migration", "of": {"ion": "S", "charge": -2, "mechanism": "vacancy", "path": "the easiest"}, "method": {"name": "r²SCAN+rVV10 in a supercell, on paths from nudged elastic bands in the learned potential PET-OMat", "program": "The DFT code, with UPET 0.3.1 and ASE 3.30 for the paths", "known_error": "For doubly charged ions in magnets we have compared only two barriers with measurements, and r²SCAN+U was within the measured range for Co in CoO, and 0.4 eV above it for Ni in NiO, where half of that came from a saddle that ended in a higher electronic state."}, "notes": ["Within one search, any second potential only recalculates the energies, with no atom moved, and its figures aren't given here.", "The remaining notes are on the crystal's structure and ground state.", "Without a U, the gap in r²SCAN+rVV10 of a compound with moments on an open d shell can be several times too narrow.", "r²SCAN+rVV10 can choose the wrong magnetic order, or give one to a crystal that really has none."], "caution": "Some of these results are doubtful; see the notes after them.", "values": {"barrier_eV": null}, "structure": {"origin_choice": 2, "cell": {"a": 5.639, "b": 13.944, "c": 24.38}, "sites": [["Cs", "16g", -0.375, 0.125, 0.3022], ["Mn", "8a", 0.125, 0.125, 0.125], ["V", "8b", 0.125, 0.125, 0.625], ["S", "32h", 0.1026, 0.2829, 0.9265]], "relaxed_in": "r²SCAN+rVV10", "starting_structure": "a calculated one from the Alexandria database"}, "ground_state": {"method": "r²SCAN+rVV10", "program": "dft", "energy_above_hull_meV_per_atom": 16, "magnetic_order": "ferrimagnetic", "kind_of_order_is_decided_in_this_method": false}, "notes_on_the_results": {"notes": ["No barrier is given, since with the charge of S as a simple ion, the vacancy's supercell has no gap left, so either that isn't its charge or the supercell is too small.", "The search ran in the learned potential PET-OMat, in a supercell of 64 atoms that repeats every 11.3 Å, with the crystal's lattice held. The vacancy is made by removing S²⁻, against a uniform background charge.", "As the potential relaxes it in this supercell, without DFT, the vacancy is lowest on a single site. It is as low on a single site, as low on a single site and as low on a single site. In r²SCAN+rVV10, the plain vacancy is the lowest, and the plain vacancy is as low, the plain vacancy is as low and the plain vacancy is as low.", "Energies are counted from the vacancy's lowest form, and the potential's values, in the same supercell, are in brackets. Those values and all of the potential's other figures below come from structures that the potential relaxed and DFT didn't. The vacancy's hop calculated in r²SCAN+rVV10 is one from the plain vacancy to the plain vacancy, of 4.00 Å in the ab plane, with its saddle at 1.31 eV (1.28).", "The potential's own energies, on structures that it relaxed and DFT didn't, give 1.28 eV in this supercell. Taken as they stand, DFT's give a path along a at 1.31 eV. That figure fails a check, so it may be far off, and doesn't count as a value. The path also needs 1 other kind of hop, with a lower saddle, which only the potential calculated.", "The potential's own figures are also in doubt, since the top of a hop that may decide the barrier changes from 1.28 to 0.68 eV between supercells of 64 and 320 atoms.", "The remaining notes are on the crystal's structure and ground state.", "The crystal's relaxation moved far from the starting structure.", "The magnetic order is undecided, since the lowest states are too close to rank with confidence."]}, "run_times": {"this_property": ["The learned potential PET-OMat, relaxations and nudged elastic bands for a vacancy's hops, then single points of the smaller cell in MACE-MPA-0 (63 atoms, at least 23 paths, minima and saddles relaxed again with 319 atoms): 61 min on 16 vCPUs (AMD EPYC).", "The learned potential PET-OMat, finite-difference Hessian to precondition DFT's steps, 5 runs (63 atoms): 24 to 26 s each on 4 vCPUs (Intel Xeon), summing to 2.0 min.", "r²SCAN+rVV10 single point, 11 runs (63 atoms, 4 k-points, spin-polarised, charged cell): 22 s to 2.0 min each on 16 vCPUs, summing to 10 min.", "Together these used 19 vCPU-hours."]}}